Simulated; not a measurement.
{"formula": "Ba2ZnSi2O7", "space_group": "C2/c", "property": "relaxed structure and ground state", "method": {"name": "B3LYP", "program": "dft", "in_general": "The crystal is relaxed with density functional theory in a plane-wave PAW code, using B3LYP, a hybrid functional that was fitted to molecules, with a fifth of exact exchange, with spin. DFT starts from a learned potential's guess (PET-MAD or PET-OMat) where that lies near the starting structure, and from the starting structure too where the guess goes far. A few collinear magnetic orders are tried wherever a moment survives, and the relaxation keeps the starting symmetry unless such an order lowers it. All this is at 0 K, for perfectly ordered crystals, without zero-point energy, spin–orbit coupling, a Hubbard U or long-range dispersion forces. Here r²SCAN relaxes each crystal first and searches its magnetic orders. B3LYP then relaxes it again on a coarser k-mesh, and its energy is corrected to the usual mesh by the change that r²SCAN shows between the two. In HSE06, where we tested it, that leaves an error of about 2 meV per atom in an insulator, and up to 20 in a metal. Where both functionals give a crystal no moments and a gap of over 0.15 eV, and r²SCAN shows that the coarser mesh displaces its structure, that is corrected in the same way."}, "values": {"volume_Å3_per_atom": 15.42, "density_g_per_cm3": 4.56, "formation_energy_eV_per_atom": -2.995, "band_gap_eV": 6.07, "least_direct_gap_eV": 6.24, "magnetic_order": "none"}, "structure": {"cell": {"a": 8.525, "b": 10.865, "c": 8.542, "beta": 110.72}, "sites": [["Ba", "8f", 0.2269, 0.04, 0.4753], ["Zn", "4e", 0, 0.742, 0.25], ["Si", "8f", 0.1126, 0.2804, 0.1372], ["O", "4e", 0, 0.332, 0.25], ["O", "8f", 0.0278, 0.3496, 0.9571], ["O", "8f", 0.1076, 0.1326, 0.1327], ["O", "8f", 0.2023, 0.1591, 0.7686]], "relaxed_in": "B3LYP", "starting_structure": "a measured one from the Crystallography Open Database", "before_relaxation": {"space_group": "C2/c", "cell": {"a": 8.434, "b": 10.722, "c": 8.436, "beta": 111.3}, "sites": [["Ba", "8f", 0.226, 0.0427, 0.4738], ["Zn", "4e", 0, 0.7414, 0.25], ["Si", "8f", 0.114, 0.2821, 0.137], ["O", "4e", 0, 0.3332, 0.25], ["O", "8f", 0.0284, 0.3528, 0.9561], ["O", "8f", 0.1099, 0.1327, 0.1321], ["O", "8f", 0.1998, 0.1569, 0.7656]]}}, "measured": ["Measured at an unlisted temperature: a = 8.434 Å, b = 10.722 Å, c = 8.436 Å and β = 111.30° (Kaiser and Jeitschko, Zeitschrift für Kristallographie - New Crystal Structures 217, 25, 2002; COD 8100589). The relaxed volume is 4.1% larger. In the measured cell, the relaxed fractional coordinates put every atom within 0.04 Å of its measured place."], "notes_on_the_results": {"notes": ["Relaxed Ba₂ZnSi₂O₇: space group C2/c, 24 atoms in the primitive cell, 15.42 Å³ per atom, 4.56 g/cm³", "Neighbours: Ba has 8 O at 2.71 to 3.00 Å. Zn has 4 O (2 at 1.97 and 2 at 1.99 Å) [ZnO₄ tetrahedron, angles 100 to 119°]. Si has 4 O (1 at 1.61, 2 at 1.63 and 1 at 1.68 Å) [SiO₄ tetrahedron, angles 103 to 116°]. O1 has 2 Si at 1.68 Å (141° apart) and 2 Ba at 3.00 Å. O2 and O4 have 1 Si at 1.63 Å, 1 Zn at 1.97 to 1.99 Å (Si–O–Zn 119°) and 2 Ba at 2.75 to 2.89 Å. O3 has 1 Si at 1.61 Å and 3 Ba (1 at 2.71, 1 at 2.85 and 1 at 2.92 Å). The shortest Zn–Si distance is 3.11 Å, Si–Si 3.16 Å, Ba–Si 3.42 Å and Ba–Zn 3.91 Å.", "Formation energy: −2.995 eV per atom, from bcc Ba (space group Im-3m), hcp Zn (space group P6_3/mmc), Si (space group Fd-3m) and O₂ molecules.", "Magnetism: no moments.", "r²SCAN had relaxed the crystal to 14.89 Å³ per atom.", "Band gap (B3LYP): 6.07 eV, indirect, from the zone-boundary point k = (0, 1, 0) to Γ. The least direct gap is 6.24 eV, at Γ. On this structure r²SCAN's gap is 4.58 eV, and its least direct gap is 4.75 eV. Here k is in the reciprocal axes of the conventional cell."]}, "run_times": {"this_calculation": ["The learned potential PET-MAD, first guess at the structure, which DFT may not use (24 atoms): 10 s on 4 vCPUs (Intel Xeon).", "r²SCAN single point, 3 runs (24 atoms): from 7 s (30 k-points, spin-polarised) to 20 s (120 k-points) on 16 vCPUs, summing to 42 s.", "r²SCAN single point (24 atoms, 12 k-points): 7 s on 4 vCPUs (AMD EPYC).", "r²SCAN relaxation (24 atoms, 30 k-points, 5 steps): 10 s on 16 vCPUs (AMD EPYC).", "B3LYP relaxation (24 atoms, 12 k-points, 6 steps): 46 s on 16 vCPUs (Intel Xeon).", "r²SCAN single point with band energies (24 atoms, 30 k-points, bands at 72 k-points): 22 s on 16 vCPUs (AMD EPYC).", "r²SCAN single point with band energies (24 atoms, 30 k-points, bands at 10 k-points): 11 s on 4 vCPUs (AMD EPYC).", "B3LYP single point with band energies (24 atoms, 18 k-points, bands at 1 k-point): 33 s on 16 vCPUs (Intel Xeon).", "Together these used 43 vCPU-minutes."]}}